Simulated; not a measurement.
{"film": "amorphous In–Hf oxide (In:Hf = 5:1)", "defect": "a proton", "series": "Protons in whole cells of amorphous oxides, from film to film", "method": "Plane-wave PAW DFT in our DFT code, at the one k-point (¼, ¼, ¼) and at the film's own fixed lattice. r²SCAN found the structures, with the middle of a smooth cutoff at 330 eV in the searches and then at 540 eV. HSE06, DD-PBE0 and HISS are single points at those structures, at 510 eV. DD-PBE0 has 1/ε∞ = 0.243 of exact exchange, by the film's calculated ε∞, and HISS is a double range-separated hybrid. An even number of electrons was relaxed without spin, and then tested for a lower magnetic state in r²SCAN, but not in the hybrids. \"HSE06, relaxed\" has each structure converged again in HSE06. The search alone was at the k-point (½, ½, ½). A site is named by the metals about its O in the perfect film. The proton was relaxed from three starts on every O, and from more on the lower ones, with no anneal of the film. The hydride was relaxed in holes throughout the cell, and again about the lowest. A minimum or a hop wasn't kept if its atoms that move over 0.5 Å are 20 or more, and form a chain across the cell, and so join their own images. A glass can relax for good when it's disturbed. So at low or limiting minima the defect was undone and the film relaxed, and any gain of over 0.05 eV was added back there, and at each minimum that is nearer to that film than to the first. That test can miss a gain, so a low site may still owe some of its depth to one. It can also find a gain that a form hadn't taken, which puts that form too high. H⁻ was also searched at a few single sites of the same cell, at (¼, ¼, ¼) and with its hops. The lowest of those forms count too where, after tests for a chain and for a gain, they lie clearly under the others in r²SCAN or in a hybrid's single point. At −1, H was also searched throughout the cell as a hydroxyl beside two electrons that metals trap, mostly by drawing two metals together as the O between them made way, or by making room for a lone pair on any Sn, Sb or Ge. That search was at (¼, ¼, ¼), and passed over any form whose undoing left the glass itself lower. Each such form has its own correction for images. It had no hops, so how fast it arises is unknown. The table's energies are r²SCAN single points at 540 eV on the search's structures. An O's lowest minimum may also be one that the search for hops came upon, and the low sites were searched hardest. The cell's lowest were relaxed again at 540 eV. A formation energy has the Fermi level at the same method's conduction edge, with the atoms at rest, counts O from ½O₂ and H from ½H₂, and has Kumagai and Oba's correction for a charge's images, as the mean over the cell's converged structures at that charge. The level is the Fermi level at which the lowest forms that were found at the two charges tie, wherever they lie in the cell. It's counted from that edge, so one in the gap is negative. Lengths, charges and harmonic wavenumbers are r²SCAN's. A metal counts as bonded to O and to H within 2.65 and 2.45 Å for In and 2.75 and 2.45 Å for Hf. A bond to O is broken or made if it passes that by 0.15 Å on both sides.", "film's_making": "The film is modelled by 6 cubic and periodic cells of 155 atoms, with no surface and no hydrogen of their own. They're fully oxidised (In at +3, Hf at +4), so no cation dopes them, and they have no carriers. A learned potential cooled each from a melt, at 30 K/ps from 1,900 to 700 K, at no pressure. Its cations began mixed at random, and cells so small can't show whether they would separate. 5 more of this film's cells were dropped for beginning to crystallise. r²SCAN relaxed the cells to zero pressure, though a cube keeps a shear stress, mostly of 1 to 2 GPa, and aged them: it put a vacancy (neutral, and +2) or a proton at each O, or a hydride beside each metal atom, relaxed, undid that and relaxed again, and kept forms that were over 0.04 eV lower with no O–O or metal–metal bond. A wider search can still find lower ones. A sputtered or ALD film isn't made so, and its structure may differ.", "known_errors": "The following tests are of the same methods in amorphous In–Ga–Zn oxides, and not in this film. In six cells of different compositions, r²SCAN's search for the proton went on with more starts at every O and about 70% more hops, which lowered the lowest site in one, by 0.06 eV. An anneal by a learned potential, of 32 ps at up to 900 K, then led to a deeper site in two, by 0.12 and 0.18 eV (9 and 15% of the long-range barrier), or in all six, by up to 0.5, if changes that span the cell count. None of those cells was of lowered density. Some of a site's depth in a hybrid may be a gain of the film's that r²SCAN lacks. The remaining tests were of defects at single sites in such films. Forms in five compositions were relaxed again in cells eight times as large, in r²SCAN at the lower cutoff and with no new search. Some bare vacancies then gave their electrons to the band, and fell by 0.4 to 1.5 eV (30% of r²SCAN's gap or more), so the small cell can hold forms that a film wouldn't. They were all three neutral ones whose filled level lay within 0.3 eV of the conduction edge, three of 13 from there to 0.7, and seven of nine at +1 within 0.6, but none of 13 deeper forms. With electrons kept at the defect, 39 levels moved by 0.05 eV (root mean square; 4% of that gap), and 81 formation energies by 0.06, but 20 others, in which more than five atoms move over 0.5 Å, by 0.18 (15%). At the same structures, 16 r²SCAN levels differed in VASP by 0.04 eV, and 40 formation energies by 0.07 (root mean squares; 3 and 5% of the gap). From each method's conduction edge, 29 levels lay on average 0.57 eV higher in r²SCAN than in the RPA with G₀W₀'s edge, and 0.40 higher in HSE06 (19 and 14% of G₀W₀'s gap). DD-PBE0's and HISS's differed from the RPA's by 2 and 5% of it (root mean squares), though their gaps are 17% wider. Those tests were made before the hydroxyl was searched at −1. With about twice the starts its energy stayed within 0.05 eV at 17 of 24 sites, fell at six, by up to 0.3 eV (about 25% of r²SCAN's gap), and rose at one, by 0.4. A site then also starts from the whole cell's other minima, which lowered about one in eight, by a median of 0.3 eV and up to 1.2. Others may be missed by as much. In cells eight times as large, 20 forms with two electrons trapped beside one H were relaxed again too. Five of the nine whose filled level lay over r²SCAN's conduction edge or within 0.3 eV of it gave them to the band, but none of 11 deeper ones. With their electrons kept, their levels moved by 0.05 eV (root mean square; 3% of r²SCAN's gap). With the hydroxyl, 13 r²SCAN levels differed in VASP by 0.02 eV (2% of the gap), and 11 lay on average 0.57 eV over the RPA's, HSE06's 0.36 over, DD-PBE0's 0.04 under and HISS's 0.06 over (19, 12, 1 and 2% of G₀W₀'s gap). The correction for images puts its whole charge at the H, which by a model of two point charges lowers its level by about 0.02 eV.", "lab_check": "Nothing that this method gives for defects in this film has been checked against measurements. Against six measured amorphous oxides with Sn or Mg, HSE06's gaps were on average 31% too narrow, and HISS's and DD-PBE0's 12 and 15% off (root mean squares). What follows is of the same method in oxides of In, Ga and Zn alone. We found no measured thermodynamic level or formation energy of this defect in an amorphous film, so those and their trends with composition are unchecked. r²SCAN and HSE06 make H a shallow donor in crystalline ZnO, In₂O₃ and β-Ga₂O₃, as H or muonium is observed to be, while DD-PBE0 and HISS put its (+1/−1) level 0.3 eV under β-Ga₂O₃'s conduction edge. In dense amorphous InGaZnO₄ each method makes the lowest H⁺ stabler than the lowest H⁻ up to the conduction edge, in all eight cells, and in HSE06 no neutral atom was stable at any of 58 sites, as measured carriers and muons imply. A hydroxyl beside two trapped electrons, which was searched after that check, is stabler than the cell's lowest H⁺ at the edge in one of them in DD-PBE0 and HISS, and in none in r²SCAN or HSE06. With no bar set, H⁻'s filled level there (at the 50 or so sites where it stood out from the valence band) was on average 27% shallower in HSE06 than a measured state that grows with H but may be OH's, and 3 to 6% deeper in HISS and DD-PBE0. Five of hydrogen's harmonic wavenumbers in crystalline ZnO and In₂O₃ were 5.3% from measured ones in r²SCAN (root mean square, with the stretches' anharmonicity taken out), which just misses our bar of 5%. HSE06's gap of amorphous InGaZnO₄ is 21% under measured ones, and DD-PBE0's and HISS's are 8 to 9% over.", "cell": {"name": "cell 4", "atoms": "In50 Hf10 O95", "side_Å": 12.74, "film's_density_g/cm³": 7.47, "defects_per_cm³": "5e+20"}, "table_in_r²SCAN": {"columns": "the O and its metals; and at its lowest minimum, H's distances to that O and to the next in Å, the furthest move of an atom of the film in Å, and the energy. Energies are in eV, over the table's lowest.", "rows": ["60 InHf2 0.974 2.25 0.4 1.36", "61 In3Hf 1.005 1.64 0.4 1.56", "62 In3 0.972 2.02 0.4 0.47", "63 In3Hf 0.988 1.79 0.4 1.19", "64 InHf2 0.993 2.12 0.5 1.57", "65 In2Hf 0.978 1.95 0.4 0.66", "66 In4 1.001 1.82 0.6 1.14", "67 In2Hf 0.972 2.18 0.2 0.90", "68 In3Hf 0.972 2.34 0.8 0.58", "69 In4 0.998 1.74 0.7 0.55", "70 In3Hf 0.990 1.86 1.0 1.01", "71 In3Hf 1.038 1.51 0.8 1.06", "72 In2Hf 0.977 2.08 0.2 0.47", "73 In2Hf 0.986 2.13 0.4 0.88", "74 In4 1.000 1.71 0.8 0.71", "75 In3Hf 0.968 2.63 1.0 0.97", "76 In4 0.996 1.76 0.7 1.11", "77 InHf2 1.031 1.48 1.0 0.71", "78 In3Hf 1.013 1.58 0.6 0.84", "80 In4 0.971 2.58 1.1 0.85", "81 In4 0.972 2.28 1.0 0.54", "82 In4 1.006 1.69 1.2 0.75", "83 In3Hf 1.031 1.52 0.6 1.46", "84 In3 0.985 1.93 0.3 0.55", "85 In4 0.985 1.73 0.8 0.78", "86 In2Hf 1.046 1.42 0.4 0.18", "87 In3 0.977 2.22 0.5 0.60", "88 InHf2 0.971 1.85 0.2 0.96", "89 In4 1.026 1.55 0.8 0.69", "90 In3Hf 1.005 1.69 1.0 1.44", "91 In3 0.973 2.38 0.2 0.39", "92 In3Hf 1.006 1.63 0.9 0.41", "93 In2Hf 0.985 1.92 0.3 0.62", "94 In4 1.015 1.59 1.0 0.46", "95 In2Hf 0.976 1.93 0.3 0.00", "96 In4 0.967 2.72 0.8 1.24", "97 In3Hf 1.020 1.59 1.1 1.15", "98 In3 0.995 1.56 0.5 0.00", "99 In3Hf 0.989 1.67 0.4 0.75", "100 In3Hf 1.001 1.76 0.4 1.09", "101 In2Hf 1.016 1.63 0.5 1.04", "102 In2Hf 1.003 1.62 0.4 0.28", "103 In4 1.005 1.77 0.3 1.16", "104 In4 1.016 1.53 0.5 1.21", "105 In2Hf 0.989 2.02 0.5 0.91", "106 In3Hf 0.978 2.15 0.6 1.26", "107 In4 0.973 2.32 0.8 0.40", "108 In2Hf 0.977 1.96 0.4 0.17", "109 In3Hf 0.971 2.06 1.1 0.47", "110 In3 0.969 2.50 0.2 0.43", "111 In3 1.090 1.33 0.5 0.21", "113 In4 0.973 2.01 0.4 1.06", "114 In2Hf 0.969 2.08 0.5 0.75", "115 In2Hf 0.986 1.93 0.3 1.18", "116 In3Hf 1.044 1.53 1.1 1.35", "117 In2Hf 0.971 2.55 0.3 1.22", "118 In4 0.978 2.24 0.7 1.03", "119 In2Hf 1.039 1.51 0.3 0.45", "120 In4 0.969 2.23 1.2 0.74", "121 In3 1.034 1.47 1.1 0.70", "122 In4 1.000 1.65 0.7 1.03", "123 In3Hf 1.055 1.43 0.5 0.87", "124 In3Hf 0.992 1.74 0.3 1.37", "125 In4 0.978 1.82 0.3 1.45", "126 In4 1.014 1.58 0.5 1.35", "127 In3 0.977 2.09 0.5 1.05", "128 In4 0.996 1.74 0.4 1.72", "129 In3Hf 1.016 1.57 1.0 0.81", "130 In4 0.967 2.24 0.7 0.61", "131 In4 0.994 1.71 0.8 0.89", "132 In3 1.082 1.40 0.5 0.42", "134 In3Hf2 0.978 2.04 0.7 1.38", "135 In3 0.983 1.87 0.4 0.45", "136 In2Hf 0.970 2.12 0.3 0.59", "137 In2Hf 1.011 1.59 0.3 0.27", "138 In2Hf2 0.993 1.71 1.0 0.68", "139 In2Hf 0.969 2.35 0.2 1.06", "140 In4 0.997 1.75 0.4 1.12", "141 In3Hf 1.027 1.48 0.8 0.71", "142 In4 0.971 2.11 0.4 1.07", "143 In4 0.990 1.70 0.3 1.45", "144 In3 0.965 2.56 0.3 0.67", "145 In2Hf 0.988 1.91 0.4 0.53", "146 In4 1.012 1.67 0.4 1.70", "147 In2Hf2 1.017 1.61 0.5 1.14", "148 In4 0.970 2.17 1.6 1.17", "149 In4 1.006 1.52 0.2 0.96", "150 InHf2 0.971 2.23 0.3 1.04", "151 In3 1.013 1.56 0.6 0.59", "152 In3 0.969 2.56 0.2 0.87", "153 In4 0.993 1.68 0.8 0.62", "154 In2Hf2 1.005 1.54 0.3 1.39"], "mean_eV": 0.87, "standard_deviation_eV": 0.39, "mean_by_metals_eV": {"In3": "0.53 at 14 sites", "In2Hf": "0.64 at 19 sites", "In4": "0.99 at 30 sites", "In3Hf": "1.02 at 20 sites", "In2Hf2": "1.07 at 3 sites", "InHf2": "1.13 at 5 sites"}}, "O_on_which_no_minimum_was_kept": {"In2Hf": 1, "In3Hf": 1, "InHf3": 1}, "cell's_gap_eV": {"r²SCAN": 1.6, "HSE06": 2.51, "DD-PBE0": 3.15, "HISS": 3.37, "HSE06, relaxed": 2.57}, "lowest_at_charge_+1": [{"site": "O 95 (In2Hf)", "its_metals_in_the_perfect_film_(and_how_many_O_each_has)": "Hf at 2.09 Å (7 O), In at 2.20 Å (5 O), In at 2.21 Å (6 O)", "hydrogen_is": "a hydroxyl", "hydrogen": [{"nearest_O_Å": 0.976, "next_O_Å": 1.93, "between_those_O_Å": 2.8, "nearest_O's_metals": "In at 2.31 Å (6 O), Hf at 2.34 Å (7 O), In at 2.43 Å (6 O)", "Bader_charge_e": 0.58}], "H's_wavenumbers_cm⁻¹": [3530, 988, 726], "film's_change": {"furthest_move": "In by 0.28 Å"}, "atoms_within_3.5_Å_xyz": "H 0.00 0.00 0.00; O -0.17 -0.91 -0.31; O -0.57 1.47 1.10; In -0.18 -1.56 2.03; In -1.61 -0.31 -2.01; O 1.58 -0.35 2.07; O 0.16 2.29 -1.61; O 2.46 -0.14 -1.37; O -2.45 1.31 -0.55; Hf 1.40 -2.00 -1.66; In 1.19 1.71 2.11; O 0.34 -0.51 -2.90; O 2.25 -2.14 0.18; Hf -1.04 3.00 -0.17; O 2.61 1.74 0.57; In -2.60 0.98 1.58; Hf 3.16 -0.26 0.62; Hf 1.59 1.27 -2.55; O -2.29 -0.95 2.19", "formation_energy_eV": {"r²SCAN": -1.22, "HSE06": -1.1, "DD-PBE0": -0.81, "HISS": -0.82, "HSE06, relaxed": -1.07}}, {"site": "O 98 (In3)", "its_metals_in_the_perfect_film_(and_how_many_O_each_has)": "In at 2.04 Å (5 O), In at 2.10 Å (5 O), In at 2.32 Å (5 O)", "hydrogen_is": "a hydroxyl", "hydrogen": [{"nearest_O_Å": 0.995, "next_O_Å": 1.56, "between_those_O_Å": 2.55, "nearest_O's_metals": "In at 2.08 Å (5 O), In at 2.12 Å (5 O)", "Bader_charge_e": 0.63}], "H's_wavenumbers_cm⁻¹": [3043, 1194, 909], "film's_change": {"furthest_move": "O by 0.50 Å", "bonds_broken": "1 In–O"}, "atoms_within_3.5_Å_xyz": "H 0.00 0.00 0.00; O 0.64 0.43 0.63; O -1.00 -0.43 -1.12; In 0.34 -0.51 2.51; In -1.62 1.49 -1.43; In 0.64 -0.79 -2.48; In 2.45 1.14 -0.12; O -1.25 -1.73 1.78; O 1.50 -2.22 -1.22; O 1.94 1.05 -2.22; O -1.93 2.45 0.33; Hf -2.30 -2.08 -1.26", "formation_energy_eV": {"r²SCAN": -1.22, "HSE06": -1.18, "DD-PBE0": -0.89, "HISS": -0.96, "HSE06, relaxed": -1.17}}], "lowest_H⁻_at_charge_−1,_from_158_starts": [{"hydrogen_is": "H on metal", "hydrogen": [{"nearest_O_Å": 2.537, "its_metals": "In at 1.80 Å (4 O), In at 1.89 Å (5 O)", "Bader_charge_e": -0.38}], "H's_wavenumbers_cm⁻¹": [1613, 937, 680], "film's_change": {"furthest_move": "O by 1.48 Å", "move_over_0.5_Å": "2 O and 1 In", "bonds_broken": "2 In–O", "bonds_made": "2 In–O"}, "atoms_within_3.5_Å_xyz": "H 0.00 0.00 0.00; In -0.42 1.75 0.08; In -1.29 -1.23 0.63; O 0.24 1.36 2.13; O 0.19 -2.59 -0.14; O -2.04 -1.04 -1.35; O -1.23 1.75 -1.94; O 2.16 -1.26 1.60; O -0.34 -1.92 2.50; O 2.96 -0.98 -1.07; In 2.24 0.64 2.33; O 0.77 -1.68 -2.87; O -2.19 2.58 0.81", "formation_energy_eV": {"r²SCAN": 0.41, "HSE06": 0.39, "DD-PBE0": 0.09, "HISS": 0.14, "HSE06, relaxed": 0.37}, "notes": ["It came from the search at a single site, whose runs are in that one's record.", "The film doesn't go back once this form is undone, but in r²SCAN stays 0.10 eV over where it began, which could hide a gain of its own."]}, {"hydrogen_is": "H on metal", "hydrogen": [{"nearest_O_Å": 2.326, "its_metals": "In at 1.77 Å (4 O), In at 1.99 Å (4 O)", "Bader_charge_e": -0.43}], "H's_wavenumbers_cm⁻¹": [1695, 948, 532], "film's_change": {"furthest_move": "O by 1.06 Å", "move_over_0.5_Å": "2 O and 1 In", "bonds_broken": "3 In–O", "bonds_made": "2 In–O"}, "atoms_within_3.5_Å_xyz": "H 0.00 0.00 0.00; In 0.01 1.65 0.64; In 1.70 -0.92 -0.49; O 0.13 -1.33 -1.91; O 2.38 0.00 1.30; O -1.97 1.35 1.37; In -0.71 0.30 -2.70; O -0.47 -1.43 2.54; O -2.34 0.88 -1.60; In -3.13 0.06 0.24; O 2.77 0.53 -1.50; O 0.27 2.08 -2.47; O 1.70 2.77 0.05; O 0.65 1.76 2.70; O -2.66 -1.99 -0.04; In 1.26 -0.23 3.06", "formation_energy_eV": {"r²SCAN": 0.93, "HSE06": 0.79, "DD-PBE0": 0.49, "HISS": 0.46, "HSE06, relaxed": 0.76}}, {"hydrogen_is": "H on metal", "hydrogen": [{"nearest_O_Å": 2.553, "its_metals": "In at 1.75 Å (4 O)", "Bader_charge_e": -0.38}], "H's_wavenumbers_cm⁻¹": [1702, 562, 444], "film's_change": {"furthest_move": "O by 1.00 Å", "move_over_0.5_Å": "1 O and 1 In", "bonds_broken": "2 In–O", "bonds_made": "1 In–O"}, "atoms_within_3.5_Å_xyz": "H 0.00 0.00 0.00; In -1.37 0.79 0.76; O 0.84 0.03 -2.41; In 2.46 -0.31 -1.08; O 1.90 -1.97 -0.01; In -0.85 1.31 -2.33; O -2.47 0.95 -1.08; O 1.89 1.09 1.95; O -0.60 2.63 1.41; O -1.79 -0.32 2.47; O -0.30 -2.58 -1.79; O 0.19 2.97 -1.79", "formation_energy_eV": {"r²SCAN": 1.0, "HSE06": 0.77, "DD-PBE0": 0.48, "HISS": 0.27, "HSE06, relaxed": 0.72}}], "level_(+1/−1)_with_H⁻_alone_at_−1,_from_the_conduction_edge_eV": {"r²SCAN": 0.81, "HSE06": 0.79, "DD-PBE0": 0.49, "HISS": 0.55, "HSE06, relaxed": 0.77}, "methods_agree_on_its_sign": true, "lowest_hydroxyls_beside_two_trapped_electrons_at_charge_−1,_from_251_starts": [{"hydrogen_is": "a hydroxyl", "hydrogen": [{"nearest_O_Å": 1.013, "next_O_Å": 1.6, "between_those_O_Å": 2.6, "nearest_O's_metals": "In at 2.18 Å (6 O), In at 2.26 Å (4 O), In at 2.35 Å (6 O)", "Bader_charge_e": 0.62}], "trapped_electrons": {"of_the_highest_filled_level": "In with 4 O has 20% (and gains 0.55 e), In with 4 O has 18% (and gains 0.46 e)", "closest_of_those_metals": "In–In at 2.72 Å, against 3.22 in the perfect film"}, "H's_wavenumbers_cm⁻¹": [2793, 1251, 1022], "film's_change": {"furthest_move": "O by 1.53 Å", "move_over_0.5_Å": "3 O and 1 In", "bonds_broken": "4 In–O", "bonds_made": "3 In–O"}, "atoms_within_3.5_Å_xyz": "H 0.00 0.00 0.00; O -0.19 -0.17 0.98; O 0.52 0.22 -1.49; In 1.72 0.62 1.69; O -1.21 2.16 -0.28; In -0.54 -1.45 -2.09; In -2.12 1.11 1.34; O -2.00 -1.85 -0.70; In -1.26 -2.12 1.37; Hf -0.49 2.04 -2.21; O 2.82 1.52 -0.01; In 2.56 0.53 -1.89; O -1.88 0.40 -2.65", "formation_energy_eV": {"r²SCAN": -0.67, "HSE06": -0.79, "DD-PBE0": -1.1, "HISS": -0.97, "HSE06, relaxed": -0.82}, "notes": ["The film doesn't go back once this form is undone, but in r²SCAN stays 0.10 eV over where it began, which could hide a gain of its own."]}], "that_level_with_the_lower_of_H⁻_and_a_hydroxyl_beside_two_trapped_electrons_eV": {"r²SCAN": 0.28, "HSE06": 0.2, "DD-PBE0": -0.11, "HISS": -0.01, "HSE06, relaxed": 0.18}, "methods_agree_on_that_one's_sign": false, "notes": ["The defect was undone at 56 minima of charge +1, and the film gained under 0.05 eV at each."], "run_times": ["rough r²SCAN relaxations of a search, in our DFT code, 144 runs (155 to 156 atoms): 69 to 3,063 s each on 4 vCPUs (AMD EPYC, Intel Xeon).", "r²SCAN single points at the search's sites, with the search for lower states, in our DFT code, 4 runs (156 atoms): 102 to 154 s each on one H100.", "r²SCAN relaxation and single point, in our DFT code, 10 runs (155 to 156 atoms): 205 to 1,071 s each on 8 vCPUs (AMD EPYC, Intel Xeon).", "single points in HSE06, DD-PBE0, HISS, with the search for lower states, in our DFT code, 26 runs (155 to 156 atoms): 44 to 81 s each on one H100.", "HSE06 relaxation and single point, in our DFT code, 9 runs (155 to 156 atoms): 23 to 35 s each on one H100.", "single points in r²SCAN, HSE06, DD-PBE0, HISS, with the search for lower states, in our DFT code (155 atoms): 185 s on one H100.", "single points in HSE06, with the search for lower states, in our DFT code (155 atoms): 44 s on one H100.", "the whole cell's rough r²SCAN force constants, by finite differences, in our DFT code, 22 runs (156 atoms): 127 to 175 s each on one H100.", "r²SCAN saddle search and single point, in our DFT code, 17 runs (156 atoms): 248 to 1,543 s each on 8 vCPUs (AMD EPYC, Intel Xeon).", "HSE06 saddle search and single point, in our DFT code, 17 runs (156 atoms): 30 to 53 s each on one H100.", "the molecule H₂ in each method, in our DFT code (2 atoms): 69 s on one H200.", "r²SCAN force constants by finite differences, in our DFT code, 8 runs (156 atoms): 187 to 1,421 s each on 8 vCPUs (AMD EPYC, Intel Xeon)."]}